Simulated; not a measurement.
{"formula": "La2ZnRhO6", "space_group": "P2_1/c", "property": "magnetic ground state among collinear orders", "method": {"name": "r²SCAN", "program": "dft", "known_error": "On insulators without a U in our tests, it told rightly whether a magnet has a net moment or is an antiferromagnet in 124 of 135, missed measured ordered moments by 0.4 μB on average, and gave an order to 9 of 22 that really have none."}, "notes": ["The moments are spins alone, and a site's is that within a sphere whose radius is about 0.4 of its atom's shortest bond. That holds only a third to three quarters of a 4d or 5d ion's spin.", "A label such as O2 counts that element's sites, in the structure's order."], "caution": "Some of these results are doubtful; see the notes after them.", "values": {"magnetic_order": "ferromagnetic", "kind_of_order_is_decided_in_this_method": false, "net_moment_μB_per_formula_unit": 1.0, "magnetisation_T": 0.094, "site_moments_μB": {"Rh": 0.52, "O2": 0.08, "O3": 0.08}, "list_of_orders": [{"order": "parallel spins", "energy_meV_per_magnetic_atom": 0}, {"order": "spins opposed in all of the Rh–Rh pairs at 5.58 Å, none at 5.61 Å and none at 5.67 Å", "energy_meV_per_magnetic_atom": 1.4}, {"order": "spins opposed in 1/3 of the Rh–Rh pairs at 5.58 Å, half at 5.61 Å and none at 5.67 Å", "energy_meV_per_magnetic_atom": 1.5}, {"order": "spins opposed in 1/3 of the Rh–Rh pairs at 5.58 Å, all at 5.61 Å and none at 5.67 Å", "energy_meV_per_magnetic_atom": 2.6}]}, "structure": {"cell": {"a": 5.586, "b": 5.672, "c": 9.612, "beta": 125.11}, "sites": [["La", "4e", 0.2369, 0.0472, 0.7486], ["Zn", "2a", 0, 0, 0], ["Rh", "2d", 0.5, 0, 0.5], ["O", "4e", 0.1604, 0.2066, 0.4527], ["O", "4e", 0.2572, 0.7152, 0.4559], ["O", "4e", 0.3394, 0.0187, 0.2549]], "relaxed_in": "r²SCAN", "starting_structure": "a measured one from the Crystallography Open Database"}, "ground_state": {"method": "r²SCAN", "program": "dft", "energy_above_hull_meV_per_atom": 0}, "notes_on_the_results": {"notes": ["By their coarse meshes of k-points, the list's energies can be several meV off.", "The magnetic order is undecided, since the lowest states are too close to rank with confidence. One of them has opposed spins and no net moment, and the values are for another.", "This is the lowest state found from nine collinear starts. The list's distances and energies, per Rh, are from rougher runs with fewer k-points, on the structure relaxed from parallel spins. With the full k-points, and relaxed only where that promised a gain, the best other state lies 1.3 meV per Rh higher. The gap depends on the order: in r²SCAN and on the same k-points, another state, with opposed spins and no net moment, has a gap of 0.30 eV. The list leaves out further states, from +3.0 up.", "Without a U, the gap in r²SCAN of a compound with moments on an open d shell can be several times too narrow.", "The ground state leaves out spin–orbit coupling, which is strong on Rh, and can change or remove the moments, and with them the order and any gap."]}}